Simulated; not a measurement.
{"formula": "Sr2Zn2O2SeS", "space_group": "P3m1", "property": "Seebeck coefficient against doping and temperature", "of": {"carriers": "electrons"}, "method": {"name": "Boltzmann equation at a constant relaxation time, on HSE06's bands with spin–orbit coupling, as our own script fitted them to its levels and r²SCAN's", "program": "The DFT code and BoltzTraP2 26.3.1", "known_error": "In our only tests with gaps over 1 eV in r²SCAN, on three oxides and TiCoSb, whose gaps reach 2.2 eV, it fell short of all 14 measured coefficients, typically by a third. Our checks add no k-points between the lines that a note describes, so a value can occasionally be off by several times what they show, above all where many bands cross near an edge, as in a supercell."}, "notes": ["Each mass is that of one parabolic band with as many electrons and the same conductivity or Seebeck coefficient.", "The values without an axis are for grains of all orientations side by side.", "While one sign of carrier conducts, the coefficient depends on how the relaxation time changes with energy, and not on its length. The second set of values has scattering in proportion to the density of states, which in doped crystals missed measurements by more, nearly always falling short, and sometimes had the wrong sign.", "The highest power factor is sought among the dopings of 10¹⁷ to 10²¹ per cm³ that give the coefficient the carriers' own sign, and leave the Fermi level within 0.5 eV of the gap.", "Doping only moves the Fermi level in the static crystal's bands, which is crude at 10²¹ per cm³. Phonon drag and polarons are left out, and whether the crystal can be so doped or so heated isn't calculated.", "The remaining notes are on the crystal's structure and ground state.", "The gap in r²SCAN is typically 20 to 30% too narrow, by our tests."], "caution": "Some of these results are doubtful; see the notes after them.", "values": {"net_doping_per_cm3": [1e+18, 1e+19, 1e+20, 1e+21], "seebeck_coefficient_microvolt_per_K": {"300 K": [-328, -148, -44, null], "600 K": [-422, -231, -83, null], "900 K": [-478, -283, -115, null]}, "seebeck_coefficient_with_scattering_by_density_of_states_microvolt_per_K": {"300 K": [-280, -107, -17, null], "600 K": [-366, -177, -46, null], "900 K": [-419, -226, -74, null]}, "seebeck_coefficient_by_axis_microvolt_per_K": {"a": {"300 K": [-329, -150, -48, null], "600 K": [-425, -235, -88, null], "900 K": [-483, -289, -121, null]}, "c": {"300 K": [-322, -141, -18, null], "600 K": [-402, -209, -42, null], "900 K": [-444, -248, -66, null]}}, "conductivity_over_relaxation_time_1e18_per_ohm_m_s": {"300 K": [0.11, 1.0, 8.8, null], "600 K": [0.1, 0.98, 8.5, null], "900 K": [0.093, 0.92, 8.2, null]}, "conductivity_over_relaxation_time_by_axis_1e18_per_ohm_m_s": {"a": {"300 K": [0.13, 1.3, 12, null], "600 K": [0.13, 1.2, 11, null], "900 K": [0.12, 1.2, 11, null]}, "c": {"300 K": [0.056, 0.53, 3.2, null], "600 K": [0.048, 0.46, 2.8, null], "900 K": [0.04, 0.38, 2.5, null]}}, "fermi_level_above_the_conduction_band_bottom_eV": {"300 K": [-0.03, 0.05, 0.25, null], "600 K": [-0.12, 0.01, 0.24, null], "900 K": [-0.24, -0.05, 0.22, null]}, "conductivity_mass_in_electron_masses": {"300 K": [0.27, 0.27, 0.32, null], "600 K": [0.28, 0.29, 0.33, null], "900 K": [0.3, 0.31, 0.34, null]}, "seebeck_mass_in_electron_masses": {"300 K": [0.27, 0.28, 0.32, null], "600 K": [0.29, 0.29, 0.31, null], "900 K": [0.3, 0.3, 0.31, null]}, "highest_power_factor_over_relaxation_time_1e10_W_per_m_K2_s": {"300 K": 2.3, "600 K": 6.5, "900 K": 11}, "doping_at_that_power_factor_per_cm3": {"300 K": 1e+19, "600 K": 4e+19, "900 K": 7e+19}, "seebeck_coefficient_at_that_power_factor_microvolt_per_K": {"300 K": -128, "600 K": -130, "900 K": -142}, "gap_of_these_bands_eV": 2.97}, "structure": {"cell": {"a": 3.968, "c": 11.684}, "sites": [["Sr", "1a", 0, 0, 0], ["Sr", "1b", "1/3", "2/3", 0.4887], ["Zn", "1c", "2/3", "1/3", 0.2643], ["Zn", "1c", "2/3", "1/3", 0.7754], ["O", "1c", "2/3", "1/3", 0.4257], ["O", "1c", "2/3", "1/3", 0.9369], ["Se", "1a", 0, 0, 0.6931], ["S", "1b", "1/3", "2/3", 0.1945]], "relaxed_in": "r²SCAN", "starting_structure": "a calculated one from the Open Quantum Materials Database"}, "ground_state": {"method": "r²SCAN", "program": "dft", "energy_above_hull_meV_per_atom": 3, "magnetic_order": "none"}, "notes_on_the_results": {"notes": ["The bands are r²SCAN's, corrected by a fit to HSE06's own levels at 44 k-points. Near the edges the fit misses a point that is left out of it by about 1 meV, on average.", "The bands have a gap of 2.97 eV, against a gap of 2.42 eV in r²SCAN with spin–orbit coupling.", "Within 0.3 eV of their bottom, the conduction bands have minima at Γ (one valley).", "The sums count the calculated bands' states within 1.2 eV of the band edges, with BoltzTraP2's limit on the Fermi function's argument (fd._FD_XMAX) set to 60. For the second set, our script finds the mean squared velocity at each energy in bins of 0.005 meV, on up to eight randomly shifted k-meshes.", "BoltzTraP2 interpolated the bands from 222 k-points that symmetry leaves distinct, and misses further points near the edges by about 1 meV. The crystal's lattice planes lie up to 11.7 Å apart, so each k-point near a band edge was put on a line of 16 across the zone, at right angles to those planes. As a check, the sums were repeated with lines of half as many, and with a Fourier series that is smoother from one line to the next, each time with other random shifts. That changes the given tables of Seebeck coefficients and conductivities by 1% or less, with a coefficient's size taken as at least 86 μV/K and at most 500.", "A null Seebeck coefficient at one doping is where the Fermi level would lie over 0.5 eV beyond the gap, which wasn't calculated."]}, "run_times": {"this_property": ["r²SCAN+SOC single point with band energies, 3 runs (8 atoms, 72 k-points): from 12 s (bands at 24 k-points) to 15 s (bands at 38 k-points) on 16 vCPUs (AMD EPYC), summing to 41 s.", "r²SCAN+SOC single point with band energies, 2 runs (8 atoms, 72 k-points): 18 s (bands at 5 k-points) and 20 s (bands at 7 k-points) on 4 vCPUs (AMD EPYC).", "Gaussian-process model of a hybrid's correction to the bands, 3 runs: 1 to 2 s each on 4 vCPUs (AMD EPYC), summing to 4 s.", "HSE06+SOC single point with band energies, 2 runs (8 atoms, 36 k-points, light settings): 2.2 min (bands at 16 k-points) and 2.9 min (bands at 21 k-points) on 16 vCPUs (AMD EPYC).", "r²SCAN+SOC single point with band energies (8 atoms, 72 k-points, bands at 148 k-points): 4.5 min on 16 vCPUs (Intel Xeon).", "BoltzTraP2, band interpolation and Boltzmann transport, 3 runs (8 atoms, 14 bands): from 27 s (222 irreducible k-points) to 32 s (126 irreducible k-points) on 4 vCPUs (AMD EPYC), summing to 91 s.", "BoltzTraP2, band interpolation and search for valleys (8 atoms, 14 bands, 80 irreducible k-points): 4 s on 4 vCPUs (AMD EPYC).", "Together these used 2.9 vCPU-hours."]}}